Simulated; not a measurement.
{"material": "amorphous SiO₂/largely crystalline HfO₂ with an oxide layer of 75% Na and 25% Tb", "family": "dipole layers between amorphous silica and largely crystalline hafnia", "design": {"dopant": "Na", "codopant": "Tb", "share": 25}, "added_cations_1e14_per_cm2": {"Na": 5.44, "Tb": 1.81}, "method": "Learned potentials made this structure. NEP89 quenched the two films, and PET-MAD relaxed them, and then, with every mass set to 25 u, melted the middle of the stack at 5000 K, held it at 3200 K for 4.5 ps, cooled it to 1400 K in 9 ps and then to 100 K, and relaxed it. r²SCAN in our DFT code at 500 eV (PAW, Γ point, dipole correction) then relaxed it for up to 12 steps, towards 0.12 eV/Å. Atoms tagged 0 stayed where the potentials put them, and those tagged 2 moved as one body. The undoped stacks' and crystalline oxides' values were calculated beforehand in our DFT code, with the same PAW files. A threshold shift is the vacuum step of a blank, which is the same stack with a layer of HfO₂, less this stack's. The learned potential is poor for open 4f shells, so it melted Y in place of Tb, and only the DFT relaxation tells the two apart. There Tb is trivalent, with its 4f electrons held in the core, so their levels are left out of the gap.", "check_against_measurements": "This method missed its check: for six elements, differences between mean shifts were 0.32 V off, where 0.25 was allowed and predicting no change gives 0.44. That supports a large change's direction, and not its size. The other quantities are unchecked. No measured shift was compared for Na. No measured shift was compared for Tb.", "limits": "There is no silicon channel, gate metal or fixed charge, and the layer was put at the interface by hand. The potentials have no explicit long-range electrostatics. PET-MAD's energies favour large dipoles more than r²SCAN's do, so it probably exaggerates differences between layers. The slab's free faces can set its gap. The melt's height is fixed by an assumed volume for each oxide, which the added thickness mostly repeats.", "note": "This is one small glass. Its step scatters from glass to glass by 0.6 to 1.2 V, depending on the layer, so only the mean of many is a prediction. A state's shares are as our DFT code divides it among the atoms, and another division would give other shares.", "caution": "Some of these results are doubtful; see the notes after them.", "zero_of_the_shifts": "The blank only adds HfO₂ to HfO₂, which should shift nothing, yet its vacuum step lies 0.26 ± 0.05 V from that of the stack with no layer, for an unknown cause. So the zero of these shifts is unsure by about that much, and those from the blank were mostly more negative than the measured ones.", "threshold_shift_of_all_cells_V": {"mean": -1.317, "standard_error": 0.083, "cells": 126, "mean_from_the_stack_with_no_layer": -1.059}, "r2SCAN": {"vacuum_step_hafnia_less_silica_eV": 0.127, "slab_gap_eV": 4.078, "highest_filled_state_shares": {"O": 0.96, "Si": 0.0, "Hf": 0.04, "Na": 0.0, "Tb": 0.0}, "lowest_empty_state_shares": {"O": 0.64, "Si": 0.17, "Hf": 0.03, "Na": 0.13, "Tb": 0.04}, "threshold_shift_V": -1.671, "largest_force_left_eV_per_angstrom": 0.119, "dopants": {"Na": {"effective_coordination_number": 3.91, "oxygen_bond_angstrom": 2.368, "share_of_its_oxygens_on_Si": 0.78, "share_of_its_oxygens_on_Hf": 0.39}, "Tb": {"effective_coordination_number": 4.75, "oxygen_bond_angstrom": 2.223, "share_of_its_oxygens_on_Si": 0.5, "share_of_its_oxygens_on_Hf": 0.5}}, "Si_O_Si_bridges": 41, "oxygens_on_one_Si": 14, "O_O_bonds": 0}, "structure_from_the_learned_potentials": {"cell_angstrom": [10.5, 10.5, 28.0], "elements": "O Si Si Si O O O Si O O O O O O O Si O O Si Si O O Si O O Si O O Si O Si O Si O Si O O O Si O O O O O Si Si O O O Si O O O O Si O O Si O O O O O Si O Si O Si Si Si O O O O O Hf O Hf O O Hf Hf Hf Hf Hf O O O Hf O O O O Hf O Hf O O O O O O O O O O O O O Hf O Hf Hf O Hf Hf O O O O Hf Hf O O O Hf O O Hf O Hf Hf Hf O O O Hf O O O O Hf O O Na Tb O Na O O Tb Na Na Na O O O Na", "tags": "11101010011010101100010010001110100001111110111101101010100001010011101011112111111121212122222122121222122212212221111121112221112222112212212111111111111111", "positions_angstrom": [[4.261, 3.104, 14.859], [6.349, 9.77, 10.323], [4.783, 4.534, 14.405], [6.634, 8.382, 7.448], [5.955, 0.838, 10.263], [3.826, 2.789, 8.763], [7.528, 9.634, 11.383], [9.465, 2.589, 8.216], [0.504, 2.255, 7.752], [10.109, 5.489, 13.069], [1.764, 8.3, 9.668], [0.215, 10.23, 7.709], [5.934, 5.855, 11.218], [9.564, 5.928, 6.028], [5.02, 8.982, 10.846], [0.152, 10.073, 6.074], [1.675, 3.341, 10.396], [6.51, 3.29, 10.883], [8.408, 1.641, 5.779], [4.251, 2.934, 7.223], [5.741, 6.997, 7.45], [3.248, 9.488, 12.923], [5.97, 5.375, 7.371], [7.142, 5.053, 6.307], [0.875, 5.694, 15.417], [5.689, 0.572, 6.041], [8.088, 7.968, 6.904], [10.138, 7.206, 8.339], [0.51, 2.211, 10.68], [0.148, 6.468, 10.783], [6.866, 4.769, 10.4], [8.391, 1.663, 7.414], [3.281, 3.323, 10.185], [6.766, 9.087, 8.89], [2.854, 0.858, 6.086], [1.548, 0.157, 5.414], [4.211, 0.313, 5.371], [1.207, 0.894, 9.934], [0.305, 7.757, 9.735], [8.02, 1.219, 15.326], [4.05, 2.403, 11.298], [9.545, 9.81, 13.085], [3.693, 4.899, 10.334], [4.683, 4.481, 6.924], [1.164, 6.223, 16.989], [4.368, 5.673, 11.59], [4.045, 4.873, 12.94], [9.601, 2.47, 9.846], [3.076, 2.492, 6.162], [5.672, 1.996, 11.383], [8.756, 5.948, 15.334], [6.43, 4.784, 8.806], [9.884, 8.902, 10.53], [9.149, 4.119, 7.819], [9.963, 5.087, 14.691], [2.651, 0.53, 7.697], [3.645, 7.107, 11.772], [9.586, 7.378, 6.805], [9.504, 0.503, 5.38], [8.792, 3.213, 5.38], [6.974, 1.133, 5.19], [6.042, 1.612, 12.882], [6.045, 9.573, 6.535], [4.38, 8.525, 12.301], [5.433, 1.809, 7.077], [8.686, 4.574, 6.325], [4.429, 5.815, 15.314], [8.933, 9.0, 11.858], [9.402, 6.09, 11.734], [1.196, 0.878, 8.331], [8.368, 5.152, 10.878], [10.424, 8.464, 5.908], [4.785, 2.431, 19.12], [3.038, 10.12, 16.925], [1.292, 10.121, 18.727], [8.322, 6.537, 17.264], [10.042, 1.042, 20.995], [4.68, 1.018, 17.519], [4.757, 7.536, 19.125], [10.128, 2.237, 17.206], [6.254, 2.213, 14.842], [8.415, 0.978, 17.458], [10.044, 3.546, 18.695], [6.551, 9.008, 18.565], [6.542, 4.821, 22.383], [8.253, 2.387, 19.058], [4.794, 8.773, 22.748], [4.639, 10.116, 18.961], [4.794, 7.405, 21.277], [6.375, 4.251, 14.223], [3.038, 3.571, 20.797], [6.542, 6.289, 20.989], [10.046, 3.57, 20.8], [10.042, 4.82, 22.386], [3.04, 1.042, 20.992], [10.118, 8.886, 18.665], [4.789, 3.524, 22.748], [1.295, 8.77, 22.749], [2.576, 7.058, 17.076], [10.041, 6.29, 20.993], [4.457, 4.843, 18.456], [1.294, 3.523, 22.76], [1.291, 0.713, 22.81], [8.292, 0.716, 22.809], [7.579, 8.287, 16.869], [8.288, 5.968, 22.807], [6.549, 3.569, 20.8], [4.793, 0.714, 22.802], [5.012, 0.712, 15.43], [4.793, 2.155, 21.276], [6.55, 8.818, 20.794], [1.284, 0.886, 17.054], [1.291, 7.405, 21.274], [1.291, 5.966, 22.807], [8.293, 7.407, 21.275], [2.966, 3.553, 18.708], [6.311, 2.727, 16.963], [8.418, 10.071, 18.949], [9.963, 10.169, 16.924], [1.263, 2.486, 19.231], [10.042, 10.067, 22.38], [3.001, 8.849, 18.65], [1.332, 7.691, 19.258], [6.548, 0.223, 17.496], [3.044, 6.29, 20.993], [6.544, 10.07, 22.379], [10.044, 8.819, 20.793], [8.309, 7.534, 19.153], [6.485, 3.912, 18.526], [1.224, 4.86, 17.962], [1.291, 2.158, 21.284], [8.294, 2.159, 21.282], [3.041, 10.066, 22.379], [8.297, 3.524, 22.758], [0.366, 1.911, 12.208], [5.052, 8.369, 16.798], [3.041, 4.819, 22.384], [6.546, 1.041, 20.989], [10.351, 7.171, 17.29], [4.794, 5.967, 22.81], [8.296, 8.773, 22.75], [4.649, 6.481, 17.211], [3.041, 8.818, 20.792], [2.935, 2.216, 17.253], [3.737, 7.735, 9.21], [4.144, 9.331, 15.086], [8.521, 4.805, 18.42], [8.516, 9.256, 15.107], [6.489, 5.641, 17.327], [8.59, 7.415, 12.26], [9.969, 1.442, 14.141], [6.943, 6.546, 13.95], [2.947, 1.735, 13.691], [1.451, 9.796, 11.544], [1.291, 0.887, 15.091], [5.405, 8.234, 13.498], [9.878, 3.522, 14.716], [1.89, 6.033, 13.196]]}, "structure_after_r2SCAN": {"cell_angstrom": [10.5, 10.5, 28.0], "elements": "O Si Si Si O O O Si O O O O O O O Si O O Si Si O O Si O O Si O O Si O Si O Si O Si O O O Si O O O O O Si Si O O O Si O O O O Si O O Si O O O O O Si O Si O Si Si Si O O O O O Hf O Hf O O Hf Hf Hf Hf Hf O O O Hf O O O O Hf O Hf O O O O O O O O O O O O O Hf O Hf Hf O Hf Hf O O O O Hf Hf O O O Hf O O Hf O Hf Hf Hf O O O Hf O O O O Hf O O Na Tb O Na O O Tb Na Na Na O O O Na", "tags": "11101010011010101100010010001110100001111110111101101010100001010011101011112111111121212122222122121222122212212221111121112221112222112212212111111111111111", "positions_angstrom": [[3.871, 2.841, 14.583], [6.224, 9.739, 10.282], [4.434, 4.282, 14.226], [6.634, 8.382, 7.448], [5.855, 0.8, 10.144], [3.826, 2.789, 8.763], [7.334, 9.55, 11.408], [9.465, 2.589, 8.216], [0.504, 2.255, 7.752], [10.021, 5.361, 12.982], [1.645, 8.39, 9.72], [0.215, 10.23, 7.709], [5.827, 5.764, 11.228], [9.564, 5.928, 6.028], [4.872, 8.952, 10.732], [0.152, 10.073, 6.074], [1.603, 3.316, 10.405], [6.44, 3.218, 10.854], [8.408, 1.641, 5.779], [4.251, 2.934, 7.223], [5.741, 6.997, 7.45], [3.04, 9.404, 12.76], [5.97, 5.375, 7.371], [7.142, 5.053, 6.307], [0.501, 5.333, 15.389], [5.689, 0.572, 6.041], [8.088, 7.968, 6.904], [10.138, 7.206, 8.339], [0.465, 2.159, 10.702], [0.063, 6.465, 10.755], [6.786, 4.706, 10.402], [8.391, 1.663, 7.414], [3.201, 3.312, 10.149], [6.766, 9.087, 8.89], [2.854, 0.858, 6.086], [1.548, 0.157, 5.414], [4.211, 0.313, 5.371], [1.19, 0.877, 9.928], [0.217, 7.775, 9.752], [7.607, 0.885, 15.178], [3.963, 2.37, 11.235], [9.4, 9.664, 13.019], [3.614, 4.892, 10.163], [4.683, 4.481, 6.924], [0.73, 5.895, 16.96], [4.224, 5.619, 11.469], [3.831, 4.728, 12.733], [9.573, 2.435, 9.84], [3.076, 2.492, 6.162], [5.558, 1.928, 11.288], [8.398, 5.778, 15.082], [6.43, 4.784, 8.806], [9.677, 8.864, 10.454], [9.149, 4.119, 7.819], [9.628, 4.886, 14.536], [2.651, 0.53, 7.697], [3.504, 7.046, 11.606], [9.586, 7.378, 6.805], [9.504, 0.503, 5.38], [8.792, 3.213, 5.38], [6.974, 1.133, 5.19], [5.909, 1.416, 12.748], [6.045, 9.573, 6.535], [4.195, 8.46, 12.157], [5.433, 1.809, 7.077], [8.686, 4.574, 6.325], [3.894, 5.533, 15.103], [8.751, 8.893, 11.796], [9.328, 6.017, 11.677], [1.196, 0.878, 8.331], [8.298, 5.075, 10.832], [10.424, 8.464, 5.908], [4.333, 2.051, 18.931], [2.613, 9.793, 16.792], [0.848, 9.694, 18.566], [7.846, 6.168, 17.035], [9.573, 0.594, 20.775], [4.248, 0.657, 17.373], [4.299, 7.117, 18.926], [9.66, 1.887, 16.944], [5.872, 1.932, 14.718], [7.965, 0.577, 17.265], [9.566, 3.145, 18.485], [6.092, 8.617, 18.365], [6.073, 4.372, 22.164], [7.817, 1.98, 18.851], [4.324, 8.324, 22.528], [4.206, 9.724, 18.8], [4.325, 6.956, 21.058], [6.03, 4.019, 14.176], [2.569, 3.122, 20.578], [6.073, 5.84, 20.769], [9.576, 3.122, 20.581], [9.573, 4.371, 22.167], [2.571, 0.593, 20.773], [9.655, 8.492, 18.469], [4.32, 3.075, 22.528], [0.826, 8.321, 22.53], [2.148, 6.718, 16.925], [9.572, 5.841, 20.774], [4.004, 4.457, 18.246], [0.825, 3.074, 22.54], [0.822, 0.264, 22.59], [7.823, 0.268, 22.589], [7.139, 7.926, 16.644], [7.819, 5.519, 22.587], [6.08, 3.12, 20.581], [4.324, 0.266, 22.582], [4.578, 0.45, 15.256], [4.324, 1.706, 21.057], [6.08, 8.37, 20.575], [0.862, 0.557, 16.976], [0.822, 6.956, 21.055], [0.822, 5.518, 22.588], [7.824, 6.958, 21.056], [2.499, 3.191, 18.515], [5.87, 2.374, 16.807], [7.956, 9.667, 18.76], [9.543, 9.803, 16.766], [0.797, 2.024, 18.962], [9.573, 9.618, 22.161], [2.565, 8.458, 18.462], [0.877, 7.23, 19.024], [6.096, -0.16, 17.298], [2.575, 5.842, 20.773], [6.075, 9.621, 22.16], [9.575, 8.37, 20.574], [7.821, 7.117, 18.927], [6.027, 3.55, 18.35], [0.783, 4.502, 17.88], [0.822, 1.709, 21.064], [7.825, 1.71, 21.062], [2.572, 9.617, 22.16], [7.828, 3.076, 22.539], [0.308, 1.768, 12.211], [4.604, 8.014, 16.659], [2.572, 4.37, 22.165], [6.077, 0.592, 20.77], [9.877, 6.804, 17.132], [4.325, 5.518, 22.59], [7.826, 8.324, 22.531], [4.209, 6.112, 17.036], [2.572, 8.369, 20.573], [2.527, 1.889, 17.049], [3.544, 7.685, 9.166], [3.734, 9.049, 14.95], [8.064, 4.408, 18.172], [8.274, 8.866, 14.937], [6.028, 5.253, 17.088], [8.456, 7.307, 12.19], [9.623, 1.237, 14.088], [6.621, 6.322, 13.712], [2.536, 1.417, 13.613], [1.161, 9.803, 11.607], [0.922, 0.592, 15.012], [5.167, 8.103, 13.381], [9.386, 3.341, 14.489], [1.854, 5.741, 13.541]]}, "notes_on_the_results": {"known_limit": "Where our DFT code holds a lanthanide's 4f shell in the core, it uses pslibrary's PAW files with an added f projector. That projector was set by agreement with VASP, so a repeat in VASP isn't wholly independent. "}, "run_times": ["melt and quench of 2 cells with the learned potential PET-MAD, 64 runs (158 atoms): 2,491 to 6,196 s each on 4 vCPUs (AMD EPYC, Intel Xeon).", "r²SCAN relaxation in our DFT code, 127 runs (158 atoms): 100 to 1,220 s each on 16 vCPUs (AMD EPYC, Intel Xeon).", "HSE06 single point in our DFT code, 4 runs (158 atoms): 748 to 918 s each on 16 vCPUs (Intel Xeon)."]}